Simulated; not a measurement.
{"formula": "MgMo3S4", "space_group": "P-1", "property": "band gap under pressure", "method": {"name": "r²SCAN, from cells of slightly less and more volume with the shape and atoms relaxed, at 0 K", "program": "dft", "known_error": "In our tests of r²SCAN on nine mostly stiff crystals without moments, the gap's dE/d ln V was on average 1.0 eV from the measured one and its dE/dP 7 meV per GPa, though a soft crystal's error per GPa can be many times that."}, "notes": ["The remaining notes are on the crystal's structure and ground state.", "The gap in r²SCAN is typically 20 to 30% too narrow, by our tests."], "caution": "Some of these results are doubtful; see the notes after them.", "values": {"gap_slope_with_pressure_meV_per_GPa": -11.6, "gap_slope_with_log_volume_eV": 1.06, "least_direct_gap_slope_with_log_volume_eV": 0.26, "hydrostatic_bulk_modulus_GPa": 91.5}, "structure": {"cell": {"a": 6.571, "b": 6.627, "c": 6.691, "alpha": 100.07, "beta": 90.94, "gamma": 98.09}, "sites": [["Mg", "2i", 0.0167, 0.209, 0.3973], ["Mo", "2i", 0.2306, 0.4043, 0.0438], ["Mo", "2i", 0.4164, 0.5313, 0.7359], ["Mo", "2i", 0.4589, 0.7718, 0.1039], ["S", "2i", 0.1441, 0.7061, 0.902], ["S", "2i", 0.2028, 0.1731, 0.7101], ["S", "2i", 0.2688, 0.6232, 0.3872], ["S", "2i", 0.364, 0.1384, 0.2106]], "relaxed_in": "r²SCAN", "starting_structure": "a calculated one from the Alexandria database"}, "ground_state": {"method": "r²SCAN", "program": "dft", "energy_above_hull_meV_per_atom": 0, "band_gap_eV": 1.34, "magnetic_order": "none"}, "notes_on_the_results": {"notes": ["With 2% less and more volume (steps of 0.02 in ln V), and the shape and atoms relaxed, the pressure changes by +1.94 and −1.72 GPa, which is a bulk modulus of 91.5 GPa. Each 1% of volume changes a by 0.27%, b by 0.41% and c by 0.32%, and the angles too.", "The r²SCAN gap changes by −23 meV when squeezed and by +20 meV when stretched, so dE/d ln V is 1.06 eV and dE/dP is −11.6 meV per GPa.", "The least direct gap changes by −7 meV when squeezed and by +3 meV when stretched, so its dE/d ln V is 0.26 eV and its dE/dP is −2.9 meV per GPa. The two sides differ, so that slope is rough.", "A slope of under 1 eV in the volume is within the method's error, so even its sign is unsure."]}, "run_times": {"this_property": ["r²SCAN relaxation in a fixed cell, 9 runs (16 atoms, 144 k-points): from 20 s (3 steps) to 53 s (6 steps) on 16 vCPUs (AMD EPYC), summing to 5.3 min.", "r²SCAN single point with band energies, 3 runs (16 atoms, 36 k-points): from 10 s to 14 s (both of those: bands at 73 k-points) on 16 vCPUs (AMD EPYC), summing to 35 s.", "Together these used 94 vCPU-minutes."]}}